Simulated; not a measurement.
{"title": "H• breaking the last Ge–Si back bond of (*Si)GeCl₃, from the Ge side, on Si(111), with one H on each top Si atom", "sort": "a radical's attack on the last back bond", "process": "chemical etching, by neutral molecules or atoms in a vacuum, with no ions, light or solvent", "equation": "(*Si)GeCl₃ + H(g) → *Si• + GeHCl₃(g)", "notation": "A star marks an atom that is bound to the rest of the solid, a dot a dangling bond, and (g) one molecule or atom in the gas.", "surface": "Si(111), with one H on each top Si atom. In place of one H, a further Ge atom with Cl, Cl and Cl was bound to the surface.", "molecules": ["H, hydrogen atom"], "series": [{"series": "A radical breaks one of a surface atom's bonds (the surface: Si(111), with one H on each top Si atom; the site: 1; the bond: to *Si (a back bond); the atom's end groups: Cl₃; the atom's bonds to the solid: 1; the atom that the radical attacks: the reacting one; the added atom: Ge)", "what_changes": "the etchant", "here": "H"}, {"series": "A radical breaks one of a surface atom's bonds (the etchant: H; the surface: Si(111), with one H on each top Si atom; the site: 1; the bond: to *Si (a back bond); the atom's bonds to the solid: 1; the atom that the radical attacks: the reacting one; the added atom: Ge)", "what_changes": "the atom's end groups", "here": "Cl₃"}], "method": {"slab": "The slab was cut from the bulk crystal, with 3 bilayers and an H-capped back. The lowest bilayer and its H are held. For this record DFT relaxed all but the 27 held atoms of the slab's 75 (GeSi₅₄H₁₇Cl₃), in a periodic cell of 11.53 by 11.53 Å at 120° (1.15 nm²) that is 27.5 Å high.", "dft": "Plane-wave PAW DFT, with a cutoff of 510 eV (around which the plane waves fade out), a 2×2 mesh of k-points shifted from Γ by 0.5 and 0.5 of a step, Gaussian smearing of 0.01 eV and a dipole correction. Each gas is one molecule in a box, at the same cutoff. Structures were converged on r²SCAN+rVV10's own forces, to 0.03 eV/Å unless a doubt says otherwise, by our optimiser, in which a learned potential only chooses the next point. Each energy is then a single point with a search for lower electronic states, magnetic ones included. The values in HSE06-D3(BJ), rev-vdW-DF2, RPBE and ωB97M-V are such single points on r²SCAN+rVV10's structures, and not those methods' own minima or saddles. RPBE has no dispersion term, so can put a state that dispersion binds, as it does a large adsorbed molecule, far too high.", "search": "Paths were searched with the potential PET-MAD (PET-MAD-S 1.6, learned from r²SCAN without spin), with D3(BJ) added. From 1 choice of reacting atoms it relaxed 96 poses with the bonds half made, tried to climb from 3 of them to saddles, and drove the bonds from 10 other starts, and found 10 paths, repeats included. 2 of the lowest paths were then tried in DFT. The record gives one that runs downhill from the gas if there is one, and otherwise the lowest, preferring those without side reactions. Each saddle has a negative curvature in DFT, and was followed down on both sides. A lower path, or another reaction altogether, may exist. Any barrier between the gas and the path's start wasn't searched for in DFT. Beside those counts, a second search from 21 new starts, with another learned potential, offered DFT one further path. Paths that begin after some other reaction were refused. The lowest product was also sought by a second search, from new starts. In a further try DFT led the etchant to the bond along 5 open lines, which PET-MAD had helped to choose. On a line, one of the etchant's atoms was held near points 0.2 Å apart while the rest relaxed roughly, and was then let go. Saddles were sought freely from the humps of any line that ended as asked. Of 5 starts, 2 gave the step's new bonds with no other change, and 3 took the etchant to another atom or bond. That gave no whole path that could be used.", "clusters": "A value “on a cluster” is the slab's in HSE06-D3(BJ), plus the named method's less HSE06-D3(BJ)'s on H10Cl3GeSi4, which is cut from each structure around the reacting atoms, with H on its 9 cut bonds. A gas is its own cluster. Those runs are the DFT code's, all-electron and scalar-relativistic, with the functionals in x2c-TZVPPall with added diffuse functions, and with no counterpoise correction. CCSD(T) is on restricted Hartree–Fock orbitals, with a frozen core and frozen natural orbitals, in x2c-TZVPPall, and MP2 adds the step to x2c-QZVPPall with diffuse functions, without extrapolating. Whatever the cluster leaves out, such as most of a molecule's binding by dispersion, stays the hybrid's. As a test of the cut, the change from r²SCAN+rVV10 to HSE06-D3(BJ) in the reaction energy differs by 0.12 eV between cluster and slab, or 22% of that value.", "zero_point_terms": "They are harmonic, from the vibrations of 9 atoms at and around the reacting bonds, with all the others held.", "warnings": "The optimiser's points go through the program's interface for dynamics, which can warn of a trajectory's energy whenever the search jumps to an unrelated structure. A real change of electronic state at a given structure shows against its single point, and is then listed as a doubt."}, "known_errors": ["For five abstractions of H from silanes and germane by H or Br atoms in the gas, whose measured activation energies are 0.03 to 0.22 eV, r²SCAN+rVV10 and HSE06-D3(BJ) gave no barrier, and CCSD(T) on r²SCAN+rVV10's paths was 67% too low, so all missed our mark. The highest step of one atom's removal didn't predict the measured activation energies of eight whole etches of Si and SiO₂, and missed our mark. Three of those, all by halogens or their atoms, had a stage for which no path to a stable product was found, and the other five were off by 0.8 eV on average (about 80%).", "In a random 44 steps with a whole barrier, a harder search from another seed moved that by a mean 0.04 eV (3%), and lowered no highest saddle by over 0.05 eV, but in two it found only a barrier 0.3 or 0.5 eV (5 or 48%) higher. Of eight with a partial or stray path, it lowered one by 1.05 eV (75% of those barriers' mean). Of 11 with no barrier, it gave a saddle in one. ", "Energies are electronic ones, extrapolated to no smearing, with no zero-point, thermal or entropy terms and no spin–orbit coupling. They hold for this slab and coverage, and the slab's size wasn't varied for this case.", "A radical's barrier depends on the side from which it comes, and even a harder search can miss the best side. "], "doubts": ["Semilocal DFT spreads an unpaired electron too widely, which usually lowers a radical's barriers, and can remove them.", "Some of these results are doubtful; see the notes after them."], "reacting_bonds": {"mechanism_searched": "The radical binds to the reacting Ge atom, and the bond parts. An attack on the bond's other atom is another step.", "site_and_mechanism": "directly", "bonds_to_form": ["Ge72–H76"], "bonds_to_break": ["Ge72–Si46"]}, "outcome": "One saddle was found on the path. The step's largest rise is from the path's end to the products apart. ", "values": [{"quantity": "barrier, for a later part of the step"}, {"quantity": "saddle's energy from the gas, for a later part of the step"}, {"quantity": "reverse barrier, for a part of the step"}, {"quantity": "largest rise", "definition": "Each method's own largest rise from one state to a later one, between the reactants and the products, among the states that it calculated. In r²SCAN+rVV10 it's from the path's end to the products apart.", "eV": {"r²SCAN+rVV10": 0.31, "CCSD(T) on a cluster": 0.41, "HSE06-D3(BJ)": 0.49, "rev-vdW-DF2": 0.34, "RPBE": 0.17, "ωB97M-V on a cluster": 0.43}, "agreement": "The slab's 3 methods with dispersion span 0.18 eV, or 58% of r²SCAN+rVV10's value.", "zero_point_term_to_add_eV": {"r²SCAN+rVV10": -0.01}}, {"quantity": "adsorption energy", "definition": "The energy of the adsorbed complex less that of the reactants apart. It's negative where the gas binds, before it reacts. Only places near the reacting sites were searched.", "eV": {"r²SCAN+rVV10": -0.05, "CCSD(T) on a cluster": 0.0, "HSE06-D3(BJ)": -0.01, "rev-vdW-DF2": -0.04, "RPBE": 0.06, "ωB97M-V on a cluster": 0.04}, "agreement": "The slab's 3 methods with dispersion agree on the sign, and span 0.04 eV. RPBE, without dispersion, has the opposite sign to r²SCAN+rVV10. ωB97M-V on a cluster has the opposite sign to r²SCAN+rVV10.", "zero_point_term_to_add_eV": {"r²SCAN+rVV10": 0.02}}, {"quantity": "reaction energy", "definition": "The energy of the products apart less that of the reactants apart. It's negative where the step releases energy. The surface after was relaxed from this path's end, and may not be in its lowest form.", "eV": {"r²SCAN+rVV10": -0.55, "CCSD(T) on a cluster": -0.39, "HSE06-D3(BJ)": -0.26, "rev-vdW-DF2": -0.56, "RPBE": -1.22, "ωB97M-V on a cluster": -0.36}, "agreement": "The slab's 3 methods with dispersion agree on the sign, and span 0.30 eV, or 55% of r²SCAN+rVV10's value. RPBE, without dispersion, has the same sign as r²SCAN+rVV10.", "zero_point_term_to_add_eV": {"r²SCAN+rVV10": 0.19}}, {"quantity": "reaction energy before anything leaves", "definition": "The energy of the path's end less that of the reactants apart.", "eV": {"r²SCAN+rVV10": -0.86, "CCSD(T) on a cluster": -0.8, "HSE06-D3(BJ)": -0.75, "rev-vdW-DF2": -0.9, "RPBE": -1.0, "ωB97M-V on a cluster": -0.79}, "agreement": "The slab's 3 methods with dispersion agree on the sign, and span 0.15 eV, or 17% of r²SCAN+rVV10's value. RPBE, without dispersion, has the same sign as r²SCAN+rVV10.", "zero_point_term_to_add_eV": {"r²SCAN+rVV10": 0.2}}, {"quantity": "desorption energy of what leaves", "definition": "The energy of the products apart less that of the path's end. It includes the surface's relaxation afterwards, and no barrier to it was searched for.", "eV": {"r²SCAN+rVV10": 0.31, "CCSD(T) on a cluster": 0.41, "HSE06-D3(BJ)": 0.49, "rev-vdW-DF2": 0.34, "RPBE": -0.22, "ωB97M-V on a cluster": 0.43}, "agreement": "The slab's 3 methods with dispersion agree on the sign, and span 0.18 eV, or 58% of r²SCAN+rVV10's value. RPBE, without dispersion, has the opposite sign to r²SCAN+rVV10.", "zero_point_term_to_add_eV": {"r²SCAN+rVV10": -0.01}}], "notes": ["A separate search over sites and conformers found no product of this equation alone that lies more than 0.05 eV below this path's.", "CCSD(T) on a cluster gave no energy for the path's start. A closed shell or a doublet on the cluster can't stand for the slab's spin.", "HSE06-D3(BJ)'s values, and those on a cluster that build on them, are less sure, since the program warned of the saddle (dispersion reference change).", "ωB97M-V on a cluster gave no energy for the path's start. A closed shell or a doublet on the cluster can't stand for the slab's spin."], "states": {"about": "All of these are r²SCAN+rVV10's, unless a key names another method. An atom's number is its place in the cell, and a bonded neighbour is any atom within about 1.3 times the sum of the covalent radii, which at a saddle can be a mere contact. Energies count from the surface before the step, with any arriving gas far away. An imaginary wavenumber is from DFT's curvature along a direction that the optimiser's model gave, so its size is a lower limit. Stiff vibrations are the harmonic ones above 1300 cm⁻¹, of the atoms around the reacting bonds alone. Bader's charges are left out where their basins were doubtful, and on a slab with covalent bonds between like atoms, where their signs can mislead. Löwdin's are on another scale, and are too positive by the electrons that their orbitals miss, as their mean shows. Atoms' moments are Hirshfeld's. A slab's gap and edges are those of the whole thin slab at its k-points, surface states and underside included, so they aren't the material's own. Those points omit Γ, so they can overstate even the slab's gap, and serve only to compare states. Where a molecule has no bound empty level, its LUMO is a state of its box. The dipole is the whole cell's, and is positive where its positive end is on top.", "in_order": [{"state": "the surface before the step", "is": "a minimum", "lengths_Å": {"Ge72–Si46": 2.4}, "bonded_neighbours_Å": {"Si46": "Si43 2.35, Si45 2.35, Si37 2.35, Ge72 2.40", "Ge72": "Cl74 2.16, Cl75 2.16, Cl73 2.16, Si46 2.40"}, "loewdin_charges_e": {"Si46": 0.04, "Ge72": 0.77, "mean of all atoms": 0.04}, "gap_eV": {"r²SCAN+rVV10": 1.42, "HSE06-D3(BJ)": 1.85}, "band_edges_from_the_vacuum_eV": {"r²SCAN+rVV10": {"highest_filled": -5.72, "lowest_empty": -4.3}, "HSE06-D3(BJ)": {"highest_filled": -5.97, "lowest_empty": -4.12}}, "dipole_e_Å": -0.43}, {"state": "the arriving gas", "is": "an atom of H", "bonded_neighbours_Å": {"H76": "none"}, "loewdin_charges_e": {"H76": 0.0, "mean of all atoms": 0.0}, "moments_muB": {"molecule": 1.0, "H76": 1.0}}, {"state": "the adsorbed complex", "is": "a minimum off the path, the lowest that was found with the gas whole, which may lie at another site", "energy_eV": -0.05, "lengths_Å": {"H76–Cl74": 3.02, "H76–Cl75": 3.18}, "bonded_neighbours_Å": {"Cl74": "Ge72 2.16", "Cl75": "Ge72 2.16", "H76": "none"}, "loewdin_charges_e": {"Cl74": -0.23, "Cl75": -0.23, "H76": -0.01, "mean of all atoms": 0.04}, "moments_muB": {"cell": 1.0, "H76": 0.93}, "gap_eV": {"r²SCAN+rVV10": 1.42, "HSE06-D3(BJ)": 1.85}, "dipole_e_Å": -0.44}, {"state": "the path's start", "is": "a minimum", "energy_eV": -0.41, "lengths_Å": {"Ge72–H76": 1.52, "Ge72–Si46": 2.44}, "stiff_vibrations_per_cm": [2139], "bonded_neighbours_Å": {"Si46": "Si43 2.35, Si45 2.37, Si37 2.37, Ge72 2.44", "Ge72": "H76 1.52, Cl74 2.31, Cl75 2.31, Cl73 2.31, Si46 2.44", "H76": "Ge72 1.52"}, "loewdin_charges_e": {"Si46": 0.1, "Ge72": 0.69, "H76": 0.0, "mean of all atoms": 0.04}, "gap_eV": {"r²SCAN+rVV10": 0.0, "HSE06-D3(BJ)": 0.0}, "dipole_e_Å": -0.92}, {"state": "the saddle", "is": "a saddle", "energy_eV": -0.21, "lengths_Å": {"Ge72–H76": 1.52, "Ge72–Si46": 2.8}, "angles_deg": {"Si46–Ge72–H76": 180}, "imaginary_wavenumber_per_cm": 286, "stiff_vibrations_per_cm": [2135], "bonded_neighbours_Å": {"Si46": "Si43 2.36, Si37 2.36, Si45 2.36, Ge72 2.80", "Ge72": "H76 1.52, Cl74 2.21, Cl73 2.21, Cl75 2.21, Si46 2.80", "H76": "Ge72 1.52"}, "loewdin_charges_e": {"Si46": 0.08, "Ge72": 0.75, "H76": -0.02, "mean of all atoms": 0.04}, "moments_muB": {"cell": 1.0, "Si46": 0.2}, "gap_eV": {"r²SCAN+rVV10": 0.03, "HSE06-D3(BJ)": 0.21}, "dipole_e_Å": -0.44}, {"state": "the path's end", "is": "a minimum", "energy_eV": -0.86, "lengths_Å": {"Ge72–H76": 1.51, "Ge72–Si46": 4.28}, "stiff_vibrations_per_cm": [2192], "bonded_neighbours_Å": {"Si46": "Si37 2.33, Si45 2.33, Si43 2.33", "Ge72": "H76 1.51, Cl75 2.12, Cl73 2.12, Cl74 2.12", "H76": "Ge72 1.51"}, "loewdin_charges_e": {"Si46": 0.02, "Ge72": 0.95, "H76": -0.02, "mean of all atoms": 0.04}, "moments_muB": {"cell": 1.0, "Si46": 0.56}, "gap_eV": {"r²SCAN+rVV10": 1.11, "HSE06-D3(BJ)": 1.5}, "dipole_e_Å": 0.31}, {"state": "the surface after the step", "is": "a minimum", "bonded_neighbours_Å": {"Si46": "Si45 2.33, Si37 2.33, Si43 2.33"}, "loewdin_charges_e": {"Si46": 0.03, "mean of all atoms": 0.04}, "moments_muB": {"cell": 1.0, "Si46": 0.59}, "gap_eV": {"r²SCAN+rVV10": 1.12, "HSE06-D3(BJ)": 1.5}, "band_edges_from_the_vacuum_eV": {"r²SCAN+rVV10": {"highest_filled": -5.05, "lowest_empty": -3.93}, "HSE06-D3(BJ)": {"highest_filled": -5.28, "lowest_empty": -3.78}}, "dipole_e_Å": 0.0}, {"state": "the leaving gas", "is": "a molecule of GeHCl₃", "lengths_Å": {"Ge72–H76": 1.51}, "stiff_vibrations_per_cm": [2197], "bonded_neighbours_Å": {"Ge72": "H76 1.51, Cl73 2.13, Cl75 2.13, Cl74 2.13", "H76": "Ge72 1.51"}, "loewdin_charges_e": {"Ge72": 0.97, "H76": -0.02, "mean of all atoms": 0.06}, "homo_lumo_gap_eV": {"r²SCAN+rVV10": 5.89, "HSE06-D3(BJ)": 6.88}}]}, "structures": {"about": "Positions in Å of the reacting groups and the atoms that hold them, with the vacuum along +z. The minima and saddles are r²SCAN+rVV10's. The slab is periodic in its plane, so two bonded atoms may be printed a cell apart.", "the path's start": "Si37 5.77 5.54 13.85; Si43 1.95 5.53 13.86; Si45 3.85 2.22 13.85; Si46 3.85 4.44 14.71; Ge72 3.85 4.44 17.15; Cl73 1.85 3.28 17.12; Cl74 5.84 3.28 17.13; Cl75 3.85 6.74 17.12; H76 3.85 4.44 18.67", "the saddle": "Si37 5.76 5.54 13.84; Si43 1.92 5.54 13.85; Si45 3.84 2.20 13.86; Si46 3.84 4.43 14.65; Ge72 3.83 4.42 17.45; Cl73 1.92 3.32 17.23; Cl74 5.75 3.33 17.23; Cl75 3.84 6.62 17.22; H76 3.83 4.42 18.97", "the path's end": "Si37 5.77 5.55 13.79; Si43 1.92 5.55 13.78; Si45 3.84 2.21 13.78; Si46 3.84 4.44 14.48; Ge72 3.84 4.44 18.75; Cl73 2.12 3.44 18.01; Cl74 5.57 3.44 18.01; Cl75 3.84 6.43 18.01; H76 3.84 4.44 20.27"}, "notes_on_the_results": {"doubts": ["In the path's start the total moment doesn't fit the number of electrons, since levels are partly filled over the k-points. That is no true spin state of one reacting site.", "The program warned of the electronic state or energy of the path's end (changed spin)."]}, "run_times": ["relaxations with the learned potential PET-MAD and D3(BJ) (75 atoms): 26 s on 8 vCPUs (AMD EPYC).", "r²SCAN+rVV10 relaxation, with the learned potential PET-MAD choosing the steps, 8 runs (71 to 76 atoms): 23 to 322 s each on 16 vCPUs (AMD EPYC, Intel Xeon).", "r²SCAN+rVV10 single point, with a search for lower electronic states, 11 runs (71 to 76 atoms): 56 to 253 s each on 16 vCPUs (AMD EPYC, Intel Xeon).", "search for the step's paths with the learned potential PET-MAD and D3(BJ) (76 atoms): 242 s on 16 vCPUs (Intel Xeon).", "starts for a second search with the learned potential PET-MAD and D3(BJ) (76 atoms): 62 s on 8 vCPUs (Intel Xeon).", "searches for saddles and their ends with a learned potential, and not DFT (76 atoms): 92 s on one shared H100.", "single points on a second search's paths with the learned potential PET-MAD and D3(BJ) (76 atoms): 31 s on 4 vCPUs (Intel Xeon).", "r²SCAN+rVV10 relaxation of a molecule in the DFT code, with the learned potential PET-MAD choosing the steps, 3 runs (1 to 5 atoms): 18 to 36 s each on 8 vCPUs (AMD EPYC, Intel Xeon).", "r²SCAN+rVV10 single point of a molecule in the DFT code, with a search for lower electronic states, 3 runs (1 to 5 atoms): 20 to 39 s each on 8 vCPUs (AMD EPYC, Intel Xeon).", "r²SCAN+rVV10 search for saddles and their ends in the DFT code, with the learned potential PET-MAD choosing the steps (76 atoms): 4,039 s on 16 vCPUs (AMD EPYC).", "search for the lowest product with the learned potential PET-MAD and D3(BJ) (76 atoms): 51 s on 16 vCPUs (AMD EPYC).", "first guesses at the step's saddles with the learned potential PET-MAD and D3(BJ) (76 atoms): 53 s on 16 vCPUs (Intel Xeon).", "relaxations with a learned potential, and not DFT (71 atoms): 4 s on one shared H100.", "checks of the proposed structures with the learned potential PET-MAD and D3(BJ) (76 atoms): 42 s on 8 vCPUs (AMD EPYC).", "rev-vdW-DF2 single point of a molecule in the DFT code, with a search for lower electronic states, 2 runs (1 to 5 atoms): 11 to 17 s each on 8 vCPUs (AMD EPYC, Intel Xeon).", "RPBE single point of a molecule in the DFT code, with a search for lower electronic states, 2 runs (1 to 5 atoms): 8 to 12 s each on 8 vCPUs (AMD EPYC, Intel Xeon).", "HSE06-D3(BJ) single point of a molecule in the DFT code, with a search for lower electronic states, 2 runs (1 to 5 atoms): 8 to 29 s each on 8 vCPUs (AMD EPYC, Intel Xeon).", "rev-vdW-DF2 single point, with a search for lower electronic states, 2 runs (75 to 76 atoms): 57 to 70 s each on 16 vCPUs (AMD EPYC).", "RPBE single point, with a search for lower electronic states, 2 runs (75 to 76 atoms): 24 to 41 s each on 16 vCPUs (AMD EPYC).", "HSE06-D3(BJ) single point, with a search for lower electronic states (75 atoms): 14 s on one H200.", "rev-vdW-DF2 single points on 4 structures in the DFT code, with a search for lower electronic states (76 atoms): 222 s on 16 vCPUs (AMD EPYC).", "RPBE single points on 4 structures in the DFT code, with a search for lower electronic states (76 atoms): 168 s on 16 vCPUs (AMD EPYC).", "HSE06-D3(BJ) single points on 4 structures in the DFT code, with a search for lower electronic states (76 atoms): 48 s on one H200.", "r²SCAN+rVV10 force constants by finite differences in the DFT code, 6 runs (71 to 76 atoms): 282 to 3,517 s each on 16 vCPUs (AMD EPYC, Intel Xeon).", "r²SCAN+rVV10 force constants by finite differences in the DFT code, 2 runs (1 to 5 atoms): 29 to 116 s each on 8 vCPUs (AMD EPYC, Intel Xeon).", "HSE06-D3(BJ) single point, with a search for lower electronic states (76 atoms): 226 s on 16 vCPUs (AMD EPYC).", "ωB97M-V single point, with a search for lower electronic states (76 atoms): 1,037 s on 16 vCPUs (AMD EPYC).", "search for open lines to the bond with the learned potential PET-MAD and D3(BJ) (76 atoms): 339 s on 16 vCPUs (AMD EPYC).", "r²SCAN+rVV10 search for a direct attack in the DFT code, with the learned potential PET-MAD choosing the steps, 5 runs (76 atoms): 525 to 4,520 s each on 16 vCPUs (AMD EPYC, Intel Xeon).", "single points of a molecule or a capped cluster in HSE06-D3(BJ), ωB97M-V, r²SCAN+rVV10, in a triple-zeta basis, in the DFT code, 7 runs (1 to 18 atoms): 4 to 96 s each on 8 vCPUs (AMD EPYC, Intel Xeon).", "CCSD(T) of a molecule or a capped cluster in a triple-zeta basis, with MP2 in a quadruple-zeta one, in the DFT code, 4 runs (17 to 18 atoms): 58 to 476 s each on 16 vCPUs (AMD EPYC).", "CCSD(T) of a molecule or a capped cluster in a triple-zeta basis, with MP2 in a quadruple-zeta one, in the DFT code, 3 runs (1 to 13 atoms): 3 to 200 s each on 8 vCPUs (AMD EPYC, Intel Xeon)."]}